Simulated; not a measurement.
{"formula": "IrInSn2", "space_group": "Cmcm", "property": "optical response and colour of a metal", "method": {"name": "r²SCAN", "program": "dft", "known_error": "In our tests on 21 metals, its reflectance near 633 nm missed the measured one by 4 percentage points in the median, but by 19 to 28 in copper, TiN and AuAl₂, and in an earlier test by 38 in VN."}, "notes": ["The spectrum is that of independent particles, without local fields or spin–orbit coupling. The free electrons' damping isn't calculated, but taken as 0.1 eV. The transitions between bands are smeared by 0.1 eV, and their lifetimes, which would smooth peaks and dips, are left out.", "A reflectance is a flat surface's at normal incidence, and the colour is that of its mirror reflection in daylight. They and ε are means over polarisations. The film is free-standing and has that mean ε, and the sunlight is AM1.5G. The sphere is far smaller than the wavelength, and a value for a range is a mean over photon energy.", "The lowest plasmon is taken as the first energy at which ε₁ rises through zero with an ε₂ under 2, or under 5 if that zero is sharp. The strongest peak of energy loss can lie far higher. Over 8 eV ε₁ often grazes zero, so the plasmon can be many eV wide, and another zero could have counted. Its energy hasn't been tested against measurement.", "The remaining notes are on the crystal's structure and ground state.", "r²SCAN puts grey tin, the reference for Sn, about 0.1 eV per atom too far below white tin, the metal (against the real difference in Mehl et al., arXiv:2010.07168). So a metal's formation energy can be about 0.1 eV too high for each Sn atom, as our fit to measured intermetallics also finds, with a wide scatter. That changes its energy above the hull only where elemental Sn is a competing phase."], "values": {"unscreened_plasma_energy_of_free_electrons_eV": 3.27, "least_unscreened_plasma_energy_over_polarisations_eV": 2.56, "polarisation_of_plasmon_and_onset": "along a", "lowest_plasmon_eV": 14.78, "interband_onset_eV": null, "reflectance_percent": {"450 nm": 55, "550 nm": 56, "633 nm": 59, "650 nm": 58}, "permittivity_at_633_nm": {"ε1": 7.1, "ε2": 33}, "interband_ε2": {"0.5 eV": 20, "0.75 eV": 22, "1 eV": 29, "1.25 eV": 34, "1.5 eV": 29, "2 eV": 32, "3 eV": 20, "5 eV": 12}, "colour_CIELAB": {"L*": 80, "a*": 1, "b*": 2, "C*": 2}, "sunlight_absorbed_by_an_opaque_piece_percent": 44, "daylight_through_a_10_nm_film_percent": 16, "width_of_hyperbolic_range_eV": 0.0, "absorption_of_a_small_sphere_in_water_um2_per_um3": {"400 to 700 nm": 9.9, "700 to 1350 nm": 3.3}, "mean_interband_ε2_from_800_to_2500_nm": 27}, "structure": {"cell": {"a": 4.207, "b": 9.622, "c": 8.501}, "sites": [["Ir", "4c", 0, 0.2153, 0.25], ["In", "4c", 0, 0.9261, 0.25], ["Sn", "8f", 0, 0.357, 0.5496]], "relaxed_in": "r²SCAN", "starting_structure": "a calculated one from the Alexandria database"}, "ground_state": {"method": "r²SCAN", "program": "dft", "energy_above_hull_meV_per_atom": 129, "magnetic_order": "none"}, "notes_on_the_results": {"notes": ["The free electrons' plasma energy is 3.27 eV (3.9 along a, 2.6 along b and 3.2 along c). The plasmon is given for light polarised along a, where the crystal conducts best. That polarisation's ε₁ first rises through zero at 0.66 eV, but with an ε₂ of 30 that is too damped to count as a plasmon. The lowest zero that is sharp, or has little loss, is the plasmon at 14.78 eV.", "Up to 8 eV, the mean ε₂ of the transitions between bands has local peaks of 34 at 1.3 eV and 34 at 1.9 eV. For light polarised along a, the ε₂ of the transitions between bands is already over 1 at 0.3 eV, the lowest energy that is looked at, so no onset is given. A clear window, in which it stays under 1 just above the plasmon, is looked for only where the plasmon lies under 5 eV.", "At 633 nm, depending on the polarisation, it reflects 58% along a, 64% along b and 54% along c, a contrast of 10 points.", "The absorption of a small sphere of it in water has no strong, clear peak between 0.5 and 5 eV, but rises to 40 μm² per μm³ by 5 eV. The sphere's plasmon needs ε₁ near −3.5 and a small ε₂.", "From 2.07 eV to 4.08 eV, ε₁ is negative for one polarisation and positive for another, and that is the widest of several such stretches. But to count as hyperbolic it has to be larger in size than ε₂ in both, and no such range is 0.05 eV wide. Within that stretch it comes nearest at 2.84 eV, where ε is 2.4 + 20i along a, −5.9 + 21i along b and 6.7 + 21i along c."]}, "run_times": {"this_property": ["r²SCAN single point with independent-particle optics (8 atoms, 400 k-points, 200-point k-mesh for the optics, 120 bands, k·p interpolation between the k-points): 1.9 min on 4 vCPUs (AMD EPYC)."]}}